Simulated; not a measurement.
{"property": "binding of a point defect to a dislocation", "host": "CdTe", "host_structure": "zinc-blende", "dislocation": "Frank partial of interstitial type", "burgers_vector": "1/3⟨111⟩, 3.79 Å long", "line": "⟨110⟩", "fault_plane": "{111}", "core": "Cd core", "form": "a bonding that the learned potential proposed", "defect": "Te vacancy", "series": ["Substitutes for Te, and its vacancy, at the Frank partial of interstitial type (Cd core) in CdTe, by defect", "Te vacancy at the dislocations of CdTe, by dislocation"], "definition": "The defect's energy in the perfect crystal less that at its best place found at the core, each over the same cell without it, so that a positive value means attraction. The defect is defined by the atoms added and removed, and may take any shape. The main value has the Fermi level 65% of the way up each method's own gap, which is about as near to the middle as the clean cores stay neutral in HSE06, and on each side the charge that HSE06 makes stable there, among those found. The cores' own bands keep their filling.", "cell": "A periodic cell of 624 atoms, 18.5 Å long along the line, has two straight dislocations of opposite sign, joined by a ribbon of extrinsic stacking fault. Each lies 24 Å from the nearest other, and the cell was strained to cancel its mean stress, except along the line. The two cores are chemically unlike, and can carry opposite charges, which shifts each one's electrostatic potential. One dislocation takes the defect.", "method": "Plane-wave PAW DFT in our DFT code, at 0 K, with no vibrations or spin–orbit coupling. Every run has a cutoff of 330 eV (the middle of its fade, and below the program's default for many elements), with our DFT code's larger frozen core for Cd and Te, and Gaussian smearing of 0.01 eV. r²SCAN relaxed the structures, at its own lattice. The values in HSE06 and a dielectric-dependent r²SCAN hybrid (13.3% exact exchange, which is 1/ε∞ in r²SCAN) are single points on those. Each supercell's energy follows our DFT code's search for lower electronic states, magnetic ones included. The reference is a perfect supercell of 576 atoms with the same length along the line. Forces are under 0.02 eV/Å, at the k-point (¼, ¼, ¼). Charged cells have Kumagai and Oba's correction, with r²SCAN's static permittivity (a mean of 10.7), and the two cells are aligned by the potential at the atoms farthest from the cores. A charge counts only where our own test finds its carriers bound to the defect, and not spread through the cell or along a core. A carrier that only a hybrid's own relaxation would trap is missed.", "search": "At the core the learned potential PET-MAD made 62 relaxations, from unlike sites and from random leaps. At each charge of the main search another learned potential relaxed 42 starts. In 128 more in all, a neighbour had filled the vacancy. DFT relaxed 51 structures: the lowest of those and some sites picked for their strain or bonding, and at other charges its own lowest and some with a bond opened. The perfect crystal was searched likewise, with 16 in DFT.", "known_errors": "This kind of calculation missed its small check against measurements. In Si, r²SCAN binds neutral O 44% and neutral B 90% more strongly than measured, and neutral Au 53% more weakly, though measurements average over sites. A weaker check of sites, mostly against images of nitride alloys, passed with 9 of 10: in eight cases in GaN, AlN and diamond (four from one experiment) r²SCAN puts the solute on the observed side of the core, as its size alone would, and in GaN it picks the dislocation that gathers more Al, but not the one that gathers more Mg. Binding energies in other hosts, and the charge levels, are unchecked. In 15 repeats, a cell with 1.8 times the atoms changed r²SCAN's binding by 0.025 eV (3%) on average, and by up to 0.08 eV (20%) for a charged dopant in GaAs. In 5, a longer line changed it by 0.016 eV (1%) on average. In 29 random cases, two searches from different seeds, one twice as wide and neither with exchanges of atoms, gave main values within 0.05 eV in 25. For a vacancy and an interstitial in SiC they differed by 0.6 and 0.7 eV (19 and 66%). In 6 cases the energy at some charge differed by over 0.1 eV, so the other charges and the levels are less sure. On 67 bindings in 14 semiconductors, r²SCAN in VASP differed by 0.024 eV (2%) on average, and at most by 0.18 eV (43%), for Cu in InP. That leaves out five in which VASP ended in another spin state, and those in which it gave no value. In 58 tests of r²SCAN, PBEsol and RPBE on small cells, these settings gave forces within 0.5% of those at 600 eV with the default cores.", "doubts": ["A charged defect's binding here includes the electrostatic potential of a charged line, which depends on the distance to the other core, and in a real crystal on its screening.", "Some of these results are doubtful; see the notes after them."], "charge": {"at_the_core": 2, "in_the_perfect_crystal": 2}, "binding_energy_eV": {"r²SCAN": 1.36, "HSE06": 1.14, "dielectric-dependent r²SCAN hybrid": 1.15}, "agreement": "All find attraction. They span 0.22 eV, or 18% of their mean size.", "by_charge": {"+3": {"r²SCAN at the core": "4 Cd + 2 Te at 3.27–3.97 Å from the defect's middle, 1.0 μB, but not stable while the clean core is neutral, so the core itself may hold these carriers", "r²SCAN in the perfect crystal": "not calculated"}, "+2": {"r²SCAN at the core": "3 Te + 4 Cd at 3.02–3.70 Å from the defect's middle, 0.0 μB", "r²SCAN in the perfect crystal": "4 Cd at 3.58–3.59 Å from the defect's middle, 0.0 μB", "binding_eV": {"r²SCAN": 1.36, "HSE06": 1.14}}, "+1": {"r²SCAN at the core": "3 Te + 4 Cd at 3.03–3.70 Å from the defect's middle, 1.0 μB", "r²SCAN in the perfect crystal": "2 Cd at 2.53–2.57 Å from the defect's middle, 1.0 μB, and metastable, as freeing carriers to a band gains 0.15 eV"}, "0": {"r²SCAN at the core": "2 Cd at 1.22–2.44 Å from the defect's middle, 0.0 μB", "r²SCAN in the perfect crystal": "2 Cd at 1.94–1.97 Å from the defect's middle, 0.0 μB", "binding_eV": {"r²SCAN": 1.1, "HSE06": 1.16}}, "−1": {"r²SCAN at the core": "2 Cd at 2.44–2.97 Å from the defect's middle, 1.0 μB", "r²SCAN in the perfect crystal": "4 Cd at 2.09–2.13 Å from the defect's middle, 1.0 μB, and metastable, as freeing carriers to a band gains 0.31 eV"}, "−2": {"r²SCAN at the core": "2 Cd at 2.53–2.94 Å from the defect's middle, 0.0 μB", "r²SCAN in the perfect crystal": "4 Cd at 2.14–2.17 Å from the defect's middle, 0.0 μB, and metastable, as freeing carriers to a band gains 0.36 eV"}}, "charge_levels": {"about": "Transitions between the charges that count, in eV above the perfect crystal's valence edge, so with no shallow, hydrogen-like ones. HSE06 has only the charges that r²SCAN makes stable, or nearly so, in or near its gap, at the core or in the crystal. The core's are given only within the window in which the clean core stays neutral, as judged by the clean array's bands and by opening or forming a bond to trap two carriers, with like trials of one.", "r²SCAN": {"crystal's_gap": 1.17, "in_the_perfect_crystal": {"+2/0": 0.78}, "window": [0.67, 1.15], "at_the_core": {"+2/0": 0.91}, "binding_eV_with_the_Fermi_level_at_the_window's_ends": [1.36, 1.15]}, "HSE06": {"crystal's_gap": 1.52, "in_the_perfect_crystal": {"+2/0": 1.12}, "window": [0.93, 1.49], "at_the_core": {"+2/0": 1.11, "0/−2": 1.45}, "binding_eV_with_the_Fermi_level_at_the_window's_ends": [1.14, 1.24]}}, "by_place": {"about": "r²SCAN's binding at each unlike place that it relaxed, with the charge 0 there and in the perfect crystal. It leaves out 4 where the defect didn't hold that charge or the other dislocation changed, which may be lower. A vacancy that hopped has no volume here.", "columns": ["x from the core's middle (Å)", "y", "the clean site's volume (% over the crystal's)", "nearest atoms", "binding (eV)"], "rows": [[0.1, 0.2, null, "2 Cd at 1.22–2.44 Å from the defect's middle", 1.1], [0.5, 0.5, null, "2 Cd at 2.44–2.57 Å from the defect's middle", 1.1], [-0.2, 0.2, null, "4 Cd at 1.37–2.90 Å from the defect's middle", 1.04], [0.4, 0.6, null, "3 Cd at 1.99–3.16 Å from the defect's middle", 1.03], [-0.8, 0.4, null, "4 Cd at 2.00–2.48 Å from the defect's middle", 1.02], [-1.5, -1.5, 2.8, "3 Cd at 1.96–2.68 Å from the defect's middle", 0.79], [-1.4, -1.4, 2.9, "3 Cd at 1.95–2.74 Å from the defect's middle", 0.78], [-1.6, 0.0, null, "2 Cd at 1.21–2.23 Å from the defect's middle", 0.77], [0.7, -0.8, null, "4 Te + 4 Cd at 3.04–3.74 Å from the defect's middle", 0.59], [-2.0, -1.4, 2.9, "1 Cd at 2.49 Å from the defect's middle", 0.57], [-1.4, -1.3, 2.9, "3 Cd at 2.22–2.65 Å from the defect's middle", 0.52], [-3.2, 2.5, 6.2, "5 Cd + 2 Te at 3.74–4.60 Å from the defect's middle", -0.49]]}, "structures_in_r²SCAN": {"about": "Of the main states. Atoms are given in Å from the middle of the defect, with z along the line, and at the core y normal to {111}. The crystal's nearest neighbours are 2.84 Å apart.", "clean_core": {"period_ang": 4.64, "in_9.27_ang_of_line": {"rings_of_3_4_5_or_7_atoms": {"5": 2, "7": 4}, "atoms_without_their_four_usual_neighbours": {"Cd bonded to 1 Cd and 2 Te": 4}}, "shortest_and_longest_bonds_ang": {"Cd–Te": [2.79, 2.97], "Cd–Cd": [2.66, 2.66]}, "least_and_greatest_bond_angle_deg": [76, 154]}, "at_the_core": {"ang_from_the_core's_middle": 1.0, "side": "the extra half-plane's (compressed)", "nearest_atoms": "3 Te + 4 Cd at 3.02–3.70 Å from the defect's middle", "moment_added_to_the_cell_muB": 0.0, "charge_correction_eV": 0.24, "atoms": ["Te -2.16 -0.56 -2.04", "Cd 0.06 1.45 -2.69", "Te -2.17 -0.56 2.64", "Te 2.77 1.00 -1.90", "Cd 0.05 1.45 3.28", "Cd 2.97 -1.78 -1.26", "Cd -3.65 0.48 0.30", "Te 2.74 1.00 2.44", "Cd 2.97 -1.78 1.82", "Cd 1.99 -4.07 0.29", "Cd 4.06 2.24 0.28", "Te -0.02 4.22 -2.05", "Cd -2.26 -3.69 -1.98", "Cd -0.34 -0.58 -4.74", "Te -0.88 -4.70 0.31", "Te -0.02 4.23 2.63", "Te 1.86 -2.13 -4.11", "Cd -2.26 -3.69 2.61"]}, "in_the_perfect_crystal": {"nearest_atoms": "4 Cd at 3.58–3.59 Å from the defect's middle", "ang_off_its_site": 0.0, "host_atoms_that_moved_over_0.3_bonds": 0, "moment_added_to_the_cell_muB": 0.0, "charge_correction_eV": 0.25, "atoms": ["Cd -1.69 1.20 -2.92", "Cd -1.69 1.19 2.92", "Cd 3.38 1.20 0.00", "Cd 0.00 -3.59 0.00", "Te 0.04 -0.03 -4.68", "Te 0.04 -0.03 4.68", "Te -1.33 3.86 2.31", "Te -1.33 3.86 -2.31", "Te 2.67 3.86 0.00", "Te -4.09 -0.03 2.31", "Te -4.09 -0.03 -2.31", "Te 4.05 -0.03 2.38", "Te 1.38 -3.81 -2.38", "Te 4.05 -0.03 -2.38", "Te -2.75 -3.81 0.00", "Te 1.38 -3.81 2.38"]}}, "notes_on_the_results": {"doubts": ["Atoms over two bonds from the defect moved by up to 2.4 Å, so the core has shifted or been rebuilt, and the value holds for one defect in each 19 Å of line."]}, "run_times": ["r²SCAN relaxation of the host alone in the dipole's cell, with a search for lower electronic states, in our DFT code (624 atoms): 90 s on one H100.", "a search of a defect's sites and shapes, with the learned potential PET-MAD, 2 runs (576 to 624 atoms): 178 to 233 s each on 16 vCPUs (AMD EPYC, Intel Xeon).", "r²SCAN relaxation of the defect in the dipole's cell, with a search for lower electronic states, in our DFT code, 51 runs (623 atoms): 98 to 566 s each on one H100.", "relaxations with a learned potential, and not DFT, 18 runs (575 to 623 atoms): 6 to 14 s each on one shared H100.", "HSE06 single point of the defect in the dipole's cell, with a search for lower electronic states, in our DFT code, 4 runs (623 atoms): 192 to 226 s each on one H100.", "HSE06 single point of the host alone in the dipole's cell, with a search for lower electronic states, in our DFT code (624 atoms): 216 s on one H100.", "r²SCAN relaxation of carriers that the clean core traps, in the dipole's cell, with a search for lower electronic states, in our DFT code, 7 runs (624 atoms): 167 to 563 s each on one H100.", "HSE06 single point of carriers that the clean core traps, in the dipole's cell, with a search for lower electronic states, in our DFT code, 2 runs (624 atoms): 215 to 216 s each on one H100.", "r²SCAN relaxation of the host after the guest has left, in the dipole's cell, with a search for lower electronic states, in our DFT code (624 atoms): 131 s on one H100.", "dielectric-dependent r²SCAN hybrid single point of the defect in the dipole's cell, with a search for lower electronic states, in our DFT code (623 atoms): 294 s on one H100.", "dielectric-dependent r²SCAN hybrid single point of the host alone in the dipole's cell, with a search for lower electronic states, in our DFT code (624 atoms): 301 s on one H100.", "r²SCAN relaxation of the host alone in the perfect supercell, with a search for lower electronic states, in our DFT code (576 atoms): 61 s on one H100.", "r²SCAN relaxation of the defect in the perfect supercell, with a search for lower electronic states, in our DFT code, 16 runs (575 atoms): 71 to 184 s each on one H100.", "HSE06 single point of the defect in the perfect supercell, with a search for lower electronic states, in our DFT code, 3 runs (575 atoms): 177 to 183 s each on one H100.", "HSE06 single point of the host alone in the perfect supercell, with a search for lower electronic states, in our DFT code (576 atoms): 135 s on one H200.", "dielectric-dependent r²SCAN hybrid single point of the defect in the perfect supercell, with a search for lower electronic states, in our DFT code (575 atoms): 248 s on one H100.", "dielectric-dependent r²SCAN hybrid single point of the host alone in the perfect supercell, with a search for lower electronic states, in our DFT code (576 atoms): 201 s on one H200."]}